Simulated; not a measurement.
{"material": "amorphous Ba₀.₅Ge₀.₅O₁.₀₉N₀.₂₇ on GaN", "family": "amorphous insulators on GaN and silicon carbide", "design": {"channel": "GaN", "host": "Ba", "guest": "Ge", "share": 0.5, "nitrogen": 0.2}, "what": "one periodic stack of amorphous Ba₀.₅Ge₀.₅O₁.₀₉N₀.₂₇ and GaN(0001), with two interfaces", "formula": "Ba23Ga120Ge23H18N134O57", "method": "Quenched from the melt with the learned potential PET-MAD, and partly relaxed in r²SCAN with the channel's inner planes held. The barriers use this stack's line-up, HSE06 edges for the channel, and dielectric-dependent PBE0 edges for the vibrating glass. The channel is two mirrored halves, whose backs are capped with hydrogen and face each other across a gap.", "check_against_measurements": {"summary": "Barriers for holes were compared with 18 photoemission values from three groups, mostly of simple oxides on GaN. A change of insulator within one group's values was 0.63 eV off, against 1.03 eV for predicting no change, but among the metal oxides alone it was hardly better than predicting no change. Barriers for electrons failed the same check (1.6 eV off, no better than no change), and oxynitrides, the interface's own dipole and the other properties are unchecked.", "properties": {"barrier for holes": {"bar": "missed, with an error in a change of 0.63 eV, where 0.5 was allowed and predicting no change gives 1.03", "least_change_taken_as_resolved": "0.65 eV"}}, "failed": {"barrier for electrons": "an error in a change of 1.63 eV, against a bar of 0.50 and 1.60 for predicting no change"}}, "known_limit": "Against 12 measured cases on GaN and SiC, ten of this method's conduction edges were within about 0.8 eV, as often high as low. MgO's was about 3 eV too low, and that of an oxide of Al and Ti 1.5 eV too high. So a change in the barrier for electrons between insulators was no better than predicting none.", "caveats": ["By our own rule, a cell is partly crystallised if its cations' strongest Bragg peak is over half a perfect crystal's. Glassy ones have 0.15 to 0.4 of it, and some lie between.", "The hybrid's gaps of these glasses can miss those of real films by about 2 eV either way. Silica's is 9.9 eV against a measured 8.9 (Afanas'ev and Stesmans, 2000), and MgO's barriers on GaN are 2.3 eV for holes and 0.1 for electrons, against a measured 1.2 and 2.8 (Supardan and colleagues, 2019)."], "quench_ps": 13.8, "partly_crystallised": false, "strongest_bragg_peak_of_the_cations": 0.179, "barriers_ev": {"electrons": 0.834, "holes": 0.784}, "r2scan_gap_at_one_k_point_ev": 0.366, "largest_force_left_ev_angstrom": 0.326, "structure_from_learned_potential": {"lattice_angstrom": [[9.567, 5.524, 0.0], [-9.567, 5.524, 0.0], [0.0, 0.0, 51.695]], "sites_fractional": [["Ga", 0.0021, 0.4987, 0.5404], ["Ga", 0.1668, 0.8345, 0.5419], ["Ga", 0.999, 0.9997, 0.5431], ["Ga", 0.1666, 0.3288, 0.5416], ["Ga", 0.3326, 0.6668, 0.5454], ["Ga", 0.335, 0.1698, 0.5432], ["Ga", 0.5012, 0.493, 0.5335], ["Ga", 0.6677, 0.8353, 0.5453], ["Ga", 0.498, 0.9972, 0.5432], ["Ga", 0.6682, 0.3353, 0.5466], ["Ga", 0.8377, 0.6671, 0.5428], ["Ga", 0.8299, 0.1614, 0.5444], ["N", 0.1679, 0.6658, 0.53], ["N", 0.3341, 0.0026, 0.5301], ["N", 0.1658, 0.1648, 0.5294], ["N", 0.3339, 0.499, 0.531], ["N", 0.4998, 0.8306, 0.5308], ["N", 0.5056, 0.3292, 0.5289], ["N", 0.668, 0.6652, 0.5308], ["N", 0.8321, 0.9988, 0.5301], ["N", 0.6659, 0.1674, 0.5321], ["N", 0.8337, 0.498, 0.5302], ["N", 0.9999, 0.8343, 0.5301], ["N", 0.9996, 0.3295, 0.5303], ["Ga", 0.1673, 0.667, 0.4925], ["Ga", 0.3338, 0.0004, 0.4927], ["Ga", 0.1663, 0.1657, 0.4924], ["Ga", 0.3308, 0.5006, 0.4919], ["Ga", 0.5004, 0.8332, 0.4934], ["Ga", 0.5009, 0.3294, 0.4914], ["Ga", 0.67, 0.6703, 0.4921], ["Ga", 0.8333, 0.0003, 0.493], ["Ga", 0.6667, 0.167, 0.4938], ["Ga", 0.8323, 0.499, 0.4928], ["Ga", 0.0005, 0.8341, 0.4926], ["Ga", 0.9988, 0.3317, 0.4925], ["N", 0.0, 0.5, 0.4801], ["N", 0.1667, 0.8333, 0.4801], ["N", 0.0, 0.0, 0.4801], ["N", 0.1667, 0.3333, 0.4801], ["N", 0.3333, 0.6667, 0.4801], ["N", 0.3333, 0.1667, 0.4801], ["N", 0.5, 0.5, 0.4801], ["N", 0.6667, 0.8333, 0.4801], ["N", 0.5, 0.0, 0.4801], ["N", 0.6667, 0.3333, 0.4801], ["N", 0.8333, 0.6667, 0.4801], ["N", 0.8333, 0.1667, 0.4801], ["Ga", 0.0, 0.5, 0.4423], ["Ga", 0.1667, 0.8333, 0.4423], ["Ga", 0.0, 0.0, 0.4423], ["Ga", 0.1667, 0.3333, 0.4423], ["Ga", 0.3333, 0.6667, 0.4423], ["Ga", 0.3333, 0.1667, 0.4423], ["Ga", 0.5, 0.5, 0.4423], ["Ga", 0.6667, 0.8333, 0.4423], ["Ga", 0.5, 0.0, 0.4423], ["Ga", 0.6667, 0.3333, 0.4423], ["Ga", 0.8333, 0.6667, 0.4423], ["Ga", 0.8333, 0.1667, 0.4423], ["N", 0.1667, 0.6667, 0.4299], ["N", 0.3333, 1.0, 0.4299], ["N", 0.1667, 0.1667, 0.4299], ["N", 0.3333, 0.5, 0.4299], ["N", 0.5, 0.8333, 0.4299], ["N", 0.5, 0.3333, 0.4299], ["N", 0.6667, 0.6667, 0.4299], ["N", 0.8333, 1.0, 0.4299], ["N", 0.6667, 0.1667, 0.4299], ["N", 0.8333, 0.5, 0.4299], ["N", 0.0, 0.8333, 0.4299], ["N", 1.0, 0.3333, 0.4299], ["Ga", 0.1667, 0.6667, 0.392], ["Ga", 0.3333, 1.0, 0.392], ["Ga", 0.1667, 0.1667, 0.392], ["Ga", 0.3333, 0.5, 0.392], ["Ga", 0.5, 0.8333, 0.392], ["Ga", 0.5, 0.3333, 0.392], ["Ga", 0.6667, 0.6667, 0.392], ["Ga", 0.8333, 1.0, 0.392], ["Ga", 0.6667, 0.1667, 0.392], ["Ga", 0.8333, 0.5, 0.392], ["Ga", 0.0, 0.8333, 0.392], ["Ga", 1.0, 0.3333, 0.392], ["N", 0.0, 0.5, 0.3796], ["N", 0.1667, 0.8333, 0.3796], ["N", 0.0, 0.0, 0.3796], ["N", 0.1667, 0.3333, 0.3796], ["N", 0.3333, 0.6667, 0.3796], ["N", 0.3333, 0.1667, 0.3796], ["N", 0.5, 0.5, 0.3796], ["N", 0.6667, 0.8333, 0.3796], ["N", 0.5, 0.0, 0.3796], ["N", 0.6667, 0.3333, 0.3796], ["N", 0.8333, 0.6667, 0.3796], ["N", 0.8333, 0.1667, 0.3796], ["Ga", 0.0, 0.5, 0.3418], ["Ga", 0.1667, 0.8333, 0.3418], ["Ga", 0.0, 0.0, 0.3418], ["Ga", 0.1667, 0.3333, 0.3418], ["Ga", 0.3333, 0.6667, 0.3418], ["Ga", 0.3333, 0.1667, 0.3418], ["Ga", 0.5, 0.5, 0.3418], ["Ga", 0.6667, 0.8333, 0.3418], ["Ga", 0.5, 0.0, 0.3418], ["Ga", 0.6667, 0.3333, 0.3418], ["Ga", 0.8333, 0.6667, 0.3418], ["Ga", 0.8333, 0.1667, 0.3418], ["N", 0.1667, 0.6667, 0.3294], ["N", 0.3333, 1.0, 0.3294], ["N", 0.1667, 0.1667, 0.3294], ["N", 0.3333, 0.5, 0.3294], ["N", 0.5, 0.8333, 0.3294], ["N", 0.5, 0.3333, 0.3294], ["N", 0.6667, 0.6667, 0.3294], ["N", 0.8333, 1.0, 0.3294], ["N", 0.6667, 0.1667, 0.3294], ["N", 0.8333, 0.5, 0.3294], ["N", 0.0, 0.8333, 0.3294], ["N", 1.0, 0.3333, 0.3294], ["H", 0.3333, 1.0, 0.3097], ["H", 0.1667, 0.1667, 0.3097], ["H", 0.3333, 0.5, 0.3097], ["H", 0.5, 0.8333, 0.3097], ["H", 0.6667, 0.6667, 0.3097], ["H", 0.6667, 0.1667, 0.3097], ["H", 0.8333, 0.5, 0.3097], ["H", 0.0, 0.8333, 0.3097], ["H", 1.0, 0.3333, 0.3097], ["Ga", 0.9998, 0.4994, 0.0008], ["Ga", 0.1671, 0.8323, 0.0007], ["Ga", 0.0058, 0.0007, 0.0017], ["Ga", 0.166, 0.333, 0.0009], ["Ga", 0.3355, 0.666, 0.0031], ["Ga", 0.3346, 0.1668, 0.0024], ["Ga", 0.4976, 0.4993, 0.9991], ["Ga", 0.672, 0.8344, 0.9988], ["Ga", 0.4995, 0.998, 0.0002], ["Ga", 0.6652, 0.337, 0.9991], ["Ga", 0.8366, 0.6674, 0.0002], ["Ga", 0.8335, 0.1644, 0.9997], ["N", 0.1674, 0.665, 0.0131], ["N", 0.3337, 0.9982, 0.0129], ["N", 0.1684, 0.169, 0.0132], ["N", 0.3338, 0.4989, 0.013], ["N", 0.5055, 0.8335, 0.0123], ["N", 0.5008, 0.3365, 0.0129], ["N", 0.6669, 0.6654, 0.0109], ["N", 0.8355, 0.9998, 0.0124], ["N", 0.6669, 0.168, 0.0106], ["N", 0.8329, 0.4992, 0.0124], ["N", 0.0021, 0.833, 0.0131], ["N", 0.9977, 0.3315, 0.0121], ["Ga", 0.1664, 0.6664, 0.0508], ["Ga", 0.3334, 0.9994, 0.0506], ["Ga", 0.1669, 0.1671, 0.0509], ["Ga", 0.3339, 0.4994, 0.0507], ["Ga", 0.5017, 0.8339, 0.0504], ["Ga", 0.5008, 0.3345, 0.0504], ["Ga", 0.6665, 0.6665, 0.0497], ["Ga", 0.8333, 0.9998, 0.0503], ["Ga", 0.6669, 0.1674, 0.0496], ["Ga", 0.8329, 0.4997, 0.0502], ["Ga", 0.0003, 0.8331, 0.0507], ["Ga", 0.9995, 0.333, 0.0503], ["N", 0.0, 0.5, 0.0626], ["N", 0.1667, 0.8333, 0.0626], ["N", 0.0, 0.0, 0.0626], ["N", 0.1667, 0.3333, 0.0626], ["N", 0.3333, 0.6667, 0.0626], ["N", 0.3333, 0.1667, 0.0626], ["N", 0.5, 0.5, 0.0626], ["N", 0.6667, 0.8333, 0.0626], ["N", 0.5, 0.0, 0.0626], ["N", 0.6667, 0.3333, 0.0626], ["N", 0.8333, 0.6667, 0.0626], ["N", 0.8333, 0.1667, 0.0626], ["Ga", 0.0, 0.5, 0.1005], ["Ga", 0.1667, 0.8333, 0.1005], ["Ga", 0.0, 0.0, 0.1005], ["Ga", 0.1667, 0.3333, 0.1005], ["Ga", 0.3333, 0.6667, 0.1005], ["Ga", 0.3333, 0.1667, 0.1005], ["Ga", 0.5, 0.5, 0.1005], ["Ga", 0.6667, 0.8333, 0.1005], ["Ga", 0.5, 0.0, 0.1005], ["Ga", 0.6667, 0.3333, 0.1005], ["Ga", 0.8333, 0.6667, 0.1005], ["Ga", 0.8333, 0.1667, 0.1005], ["N", 0.1667, 0.6667, 0.1129], ["N", 0.3333, 1.0, 0.1129], ["N", 0.1667, 0.1667, 0.1129], ["N", 0.3333, 0.5, 0.1129], ["N", 0.5, 0.8333, 0.1129], ["N", 0.5, 0.3333, 0.1129], ["N", 0.6667, 0.6667, 0.1129], ["N", 0.8333, 1.0, 0.1129], ["N", 0.6667, 0.1667, 0.1129], ["N", 0.8333, 0.5, 0.1129], ["N", 0.0, 0.8333, 0.1129], ["N", 1.0, 0.3333, 0.1129], ["Ga", 0.1667, 0.6667, 0.1507], ["Ga", 0.3333, 1.0, 0.1507], ["Ga", 0.1667, 0.1667, 0.1507], ["Ga", 0.3333, 0.5, 0.1507], ["Ga", 0.5, 0.8333, 0.1507], ["Ga", 0.5, 0.3333, 0.1507], ["Ga", 0.6667, 0.6667, 0.1507], ["Ga", 0.8333, 1.0, 0.1507], ["Ga", 0.6667, 0.1667, 0.1507], ["Ga", 0.8333, 0.5, 0.1507], ["Ga", 0.0, 0.8333, 0.1507], ["Ga", 1.0, 0.3333, 0.1507], ["N", 0.0, 0.5, 0.1631], ["N", 0.1667, 0.8333, 0.1631], ["N", 0.0, 0.0, 0.1631], ["N", 0.1667, 0.3333, 0.1631], ["N", 0.3333, 0.6667, 0.1631], ["N", 0.3333, 0.1667, 0.1631], ["N", 0.5, 0.5, 0.1631], ["N", 0.6667, 0.8333, 0.1631], ["N", 0.5, 0.0, 0.1631], ["N", 0.6667, 0.3333, 0.1631], ["N", 0.8333, 0.6667, 0.1631], ["N", 0.8333, 0.1667, 0.1631], ["Ga", 0.0, 0.5, 0.201], ["Ga", 0.1667, 0.8333, 0.201], ["Ga", 0.0, 0.0, 0.201], ["Ga", 0.1667, 0.3333, 0.201], ["Ga", 0.3333, 0.6667, 0.201], ["Ga", 0.3333, 0.1667, 0.201], ["Ga", 0.5, 0.5, 0.201], ["Ga", 0.6667, 0.8333, 0.201], ["Ga", 0.5, 0.0, 0.201], ["Ga", 0.6667, 0.3333, 0.201], ["Ga", 0.8333, 0.6667, 0.201], ["Ga", 0.8333, 0.1667, 0.201], ["N", 0.1667, 0.6667, 0.2133], ["N", 0.3333, 1.0, 0.2133], ["N", 0.1667, 0.1667, 0.2133], ["N", 0.3333, 0.5, 0.2133], ["N", 0.5, 0.8333, 0.2133], ["N", 0.5, 0.3333, 0.2133], ["N", 0.6667, 0.6667, 0.2133], ["N", 0.8333, 1.0, 0.2133], ["N", 0.6667, 0.1667, 0.2133], ["N", 0.8333, 0.5, 0.2133], ["N", 0.0, 0.8333, 0.2133], ["N", 1.0, 0.3333, 0.2133], ["H", 0.3333, 1.0, 0.2331], ["H", 0.1667, 0.1667, 0.2331], ["H", 0.3333, 0.5, 0.2331], ["H", 0.5, 0.8333, 0.2331], ["H", 0.6667, 0.6667, 0.2331], ["H", 0.6667, 0.1667, 0.2331], ["H", 0.8333, 0.5, 0.2331], ["H", 0.0, 0.8333, 0.2331], ["H", 1.0, 0.3333, 0.2331], ["Ge", 0.6496, 0.8368, 0.7542], ["O", 0.6788, 0.6628, 0.8668], ["O", 0.4576, 0.2818, 0.919], ["N", 0.6905, 0.8297, 0.5809], ["Ba", 0.6125, 0.006, 0.9174], ["Ba", 0.1562, 0.6051, 0.6427], ["O", 0.4203, 0.426, 0.7854], ["O", 0.4783, 0.9621, 0.9648], ["Ge", 0.4114, 0.5117, 0.6721], ["N", 0.3255, 0.6634, 0.5819], ["N", 0.4436, 0.7475, 0.851], ["O", 0.5726, 0.9807, 0.8142], ["O", 0.7988, 0.1494, 0.6873], ["O", 0.297, 0.8468, 0.6231], ["Ba", 0.2114, 0.7076, 0.8822], ["O", 0.5649, 0.1447, 0.7153], ["O", 0.8407, 0.9722, 0.6274], ["O", 0.1325, 0.8299, 0.793], ["N", 0.3452, 0.2251, 0.5776], ["Ba", 0.6863, 0.4537, 0.849], ["O", 0.1683, 0.3599, 0.9653], ["O", 0.8647, 0.6804, 0.9644], ["O", 0.9023, 0.763, 0.6684], ["O", 0.8036, 0.0014, 0.7569], ["Ge", 0.5519, 0.9452, 0.8478], ["O", 0.2387, 0.235, 0.7448], ["N", 0.2423, 0.9118, 0.8464], ["Ba", 0.031, 0.8429, 0.6148], ["N", 0.6734, 0.3661, 0.5831], ["Ba", 0.6703, 0.1536, 0.7596], ["Ge", 0.6053, 0.5538, 0.7803], ["O", 0.3415, 0.6648, 0.9652], ["O", 0.9113, 0.5584, 0.6223], ["N", 0.5402, 0.0648, 0.87], ["Ge", 0.8438, 0.5022, 0.5908], ["O", 0.8985, 0.4129, 0.7414], ["Ge", 0.6842, 0.2162, 0.6892], ["Ba", 0.9288, 0.8968, 0.877], ["O", 0.1994, 0.8763, 0.6894], ["O", 0.9754, 0.6466, 0.8365], ["O", 0.1508, 0.3235, 0.5793], ["O", 0.3938, 0.536, 0.7358], ["O", 0.711, 0.9364, 0.8596], ["Ge", 0.9927, 0.3188, 0.5917], ["Ba", 0.0235, 0.9645, 0.7543], ["Ba", 0.7095, 0.8577, 0.6683], ["O", 0.9836, 0.6489, 0.9175], ["N", 0.2091, 0.9616, 0.8751], ["Ba", 0.0479, 0.2968, 0.716], ["O", 0.343, 0.8506, 0.9202], ["O", 0.6311, 0.5101, 0.7474], ["O", 0.5068, 0.8654, 0.7537], ["N", 0.6406, 0.731, 0.7821], ["O", 0.7915, 0.4095, 0.693], ["O", 0.894, 0.022, 0.9191], ["Ba", 0.9933, 0.3479, 0.9303], ["Ge", 0.4812, 0.3224, 0.9514], ["Ge", 0.5624, 0.576, 0.7244], ["Ge", 0.0814, 0.8208, 0.8262], ["Ge", 0.9336, 0.5162, 0.7137], ["N", 0.8414, 0.1575, 0.582], ["Ge", 0.1774, 0.165, 0.5906], ["O", 0.4289, 0.2334, 0.8469], ["O", 0.9819, 0.4652, 0.5775], ["Ge", 0.3878, 0.0774, 0.863], ["O", 0.6588, 0.7611, 0.7231], ["O", 0.5809, 0.2175, 0.6636], ["Ge", 0.0235, 0.8286, 0.6936], ["O", 0.4211, 0.6724, 0.6781], ["N", 0.4701, 0.4843, 0.9608], ["Ba", 0.3493, 0.1575, 0.6947], ["Ba", 0.3271, 0.7599, 0.7131], ["O", 0.5436, 0.5027, 0.694], ["Ge", 0.0025, 0.6633, 0.951], ["Ba", 0.4791, 0.1518, 0.6115], ["Ba", 0.2155, 0.0352, 0.9277], ["O", 0.8726, 0.6629, 0.5777], ["O", 0.0639, 0.1616, 0.7935], ["Ba", 0.9404, 0.5556, 0.7847], ["O", 0.0021, 0.9258, 0.8286], ["N", 0.1726, 0.4455, 0.7697], ["Ba", 0.8117, 0.9747, 0.8115], ["O", 0.6444, 0.3564, 0.9637], ["O", 0.3446, 0.1739, 0.9669], ["Ge", 0.8327, 0.9886, 0.5927], ["O", 0.9927, 0.5096, 0.9645], ["O", 0.7102, 0.8505, 0.9623], ["N", 0.0089, 0.0168, 0.5801], ["O", 0.2569, 0.3602, 0.6803], ["Ge", 0.0433, 0.3023, 0.7873], ["O", 0.0344, 0.3597, 0.624], ["O", 0.5784, 0.7681, 0.9042], ["Ge", 0.3247, 0.8197, 0.5904], ["Ba", 0.715, 0.4962, 0.6535], ["Ge", 0.3267, 0.8151, 0.9528], ["Ba", 0.3854, 0.7327, 0.799], ["Ge", 0.3029, 0.3984, 0.7592], ["O", 0.8885, 0.2878, 0.7962], ["Ba", 0.2772, 0.1408, 0.8087], ["O", 0.0165, 0.011, 0.9657], ["O", 0.4986, 0.5288, 0.6433], ["O", 0.4727, 0.979, 0.5788], ["Ge", 0.5821, 0.7496, 0.8709], ["Ge", 0.3173, 0.4981, 0.9499], ["O", 0.0865, 0.5367, 0.6992], ["Ba", 0.4956, 0.576, 0.5944], ["O", 0.6939, 0.4971, 0.7997], ["O", 0.1887, 0.1375, 0.6241], ["N", 0.168, 0.8121, 0.9635], ["O", 0.2523, 0.5016, 0.9199], ["Ba", 0.6843, 0.6408, 0.9284], ["O", 0.9585, 0.6892, 0.7194], ["O", 0.8415, 0.1437, 0.963], ["Ba", 0.0331, 0.1797, 0.6517], ["O", 0.0306, 0.982, 0.7061], ["O", 0.1816, 0.8346, 0.5772], ["Ge", 0.8673, 0.0029, 0.9526]]}, "structure_after_r2scan": {"lattice_angstrom": [[9.567, 5.524, 0.0], [-9.567, 5.524, 0.0], [0.0, 0.0, 51.695]], "sites_fractional": [["Ga", 0.0014, 0.5007, 0.5406], ["Ga", 0.1659, 0.8361, 0.5423], ["Ga", 0.9985, 0.0016, 0.5435], ["Ga", 0.1655, 0.3306, 0.542], ["Ga", 0.3319, 0.6689, 0.5451], ["Ga", 0.3334, 0.1706, 0.544], ["Ga", 0.501, 0.495, 0.5339], ["Ga", 0.6679, 0.8377, 0.5455], ["Ga", 0.4974, 0.9981, 0.5433], ["Ga", 0.668, 0.3374, 0.5467], ["Ga", 0.8376, 0.6691, 0.5428], ["Ga", 0.8303, 0.1641, 0.5447], ["N", 0.1667, 0.6677, 0.53], ["N", 0.3335, 0.0039, 0.5303], ["N", 0.1654, 0.1668, 0.5297], ["N", 0.3331, 0.5001, 0.531], ["N", 0.5001, 0.8323, 0.5306], ["N", 0.5039, 0.3301, 0.5294], ["N", 0.6679, 0.6672, 0.5309], ["N", 0.8324, 0.0014, 0.5303], ["N", 0.6658, 0.1689, 0.5322], ["N", 0.8333, 0.4998, 0.5302], ["N", 0.9998, 0.8364, 0.5302], ["N", 0.9993, 0.3318, 0.5304], ["Ga", 0.167, 0.6674, 0.4926], ["Ga", 0.3337, 0.0006, 0.493], ["Ga", 0.1662, 0.1658, 0.4927], ["Ga", 0.3306, 0.5007, 0.4921], ["Ga", 0.5005, 0.8337, 0.4934], ["Ga", 0.5008, 0.3293, 0.4919], ["Ga", 0.67, 0.6705, 0.4923], ["Ga", 0.8334, 0.0006, 0.4932], ["Ga", 0.6666, 0.167, 0.4939], ["Ga", 0.8323, 0.4993, 0.4929], ["Ga", 0.0007, 0.8345, 0.4928], ["Ga", 0.9988, 0.3319, 0.4927], ["N", 0.0, 0.5, 0.4801], ["N", 0.1667, 0.8333, 0.4801], ["N", 0.0, 0.0, 0.4801], ["N", 0.1667, 0.3333, 0.4801], ["N", 0.3333, 0.6667, 0.4801], ["N", 0.3333, 0.1667, 0.4801], ["N", 0.5, 0.5, 0.4801], ["N", 0.6667, 0.8333, 0.4801], ["N", 0.5, 0.0, 0.4801], ["N", 0.6667, 0.3333, 0.4801], ["N", 0.8333, 0.6667, 0.4801], ["N", 0.8333, 0.1667, 0.4801], ["Ga", 0.0, 0.5, 0.4423], ["Ga", 0.1667, 0.8333, 0.4423], ["Ga", 0.0, 0.0, 0.4423], ["Ga", 0.1667, 0.3333, 0.4423], ["Ga", 0.3333, 0.6667, 0.4423], ["Ga", 0.3333, 0.1667, 0.4423], ["Ga", 0.5, 0.5, 0.4423], ["Ga", 0.6667, 0.8333, 0.4423], ["Ga", 0.5, 0.0, 0.4423], ["Ga", 0.6667, 0.3333, 0.4423], ["Ga", 0.8333, 0.6667, 0.4423], ["Ga", 0.8333, 0.1667, 0.4423], ["N", 0.1667, 0.6667, 0.4299], ["N", 0.3333, 1.0, 0.4299], ["N", 0.1667, 0.1667, 0.4299], ["N", 0.3333, 0.5, 0.4299], ["N", 0.5, 0.8333, 0.4299], ["N", 0.5, 0.3333, 0.4299], ["N", 0.6667, 0.6667, 0.4299], ["N", 0.8333, 1.0, 0.4299], ["N", 0.6667, 0.1667, 0.4299], ["N", 0.8333, 0.5, 0.4299], ["N", 0.0, 0.8333, 0.4299], ["N", 1.0, 0.3333, 0.4299], ["Ga", 0.1667, 0.6667, 0.392], ["Ga", 0.3333, 1.0, 0.392], ["Ga", 0.1667, 0.1667, 0.392], ["Ga", 0.3333, 0.5, 0.392], ["Ga", 0.5, 0.8333, 0.392], ["Ga", 0.5, 0.3333, 0.392], ["Ga", 0.6667, 0.6667, 0.392], ["Ga", 0.8333, 1.0, 0.392], ["Ga", 0.6667, 0.1667, 0.392], ["Ga", 0.8333, 0.5, 0.392], ["Ga", 0.0, 0.8333, 0.392], ["Ga", 1.0, 0.3333, 0.392], ["N", 0.0, 0.5, 0.3796], ["N", 0.1667, 0.8333, 0.3796], ["N", 0.0, 0.0, 0.3796], ["N", 0.1667, 0.3333, 0.3796], ["N", 0.3333, 0.6667, 0.3796], ["N", 0.3333, 0.1667, 0.3796], ["N", 0.5, 0.5, 0.3796], ["N", 0.6667, 0.8333, 0.3796], ["N", 0.5, 0.0, 0.3796], ["N", 0.6667, 0.3333, 0.3796], ["N", 0.8333, 0.6667, 0.3796], ["N", 0.8333, 0.1667, 0.3796], ["Ga", 0.0, 0.5, 0.3418], ["Ga", 0.1667, 0.8333, 0.3418], ["Ga", 0.0, 0.0, 0.3418], ["Ga", 0.1667, 0.3333, 0.3418], ["Ga", 0.3333, 0.6667, 0.3418], ["Ga", 0.3333, 0.1667, 0.3418], ["Ga", 0.5, 0.5, 0.3418], ["Ga", 0.6667, 0.8333, 0.3418], ["Ga", 0.5, 0.0, 0.3418], ["Ga", 0.6667, 0.3333, 0.3418], ["Ga", 0.8333, 0.6667, 0.3418], ["Ga", 0.8333, 0.1667, 0.3418], ["N", 0.1667, 0.6667, 0.3294], ["N", 0.3333, 1.0, 0.3294], ["N", 0.1667, 0.1667, 0.3294], ["N", 0.3333, 0.5, 0.3294], ["N", 0.5, 0.8333, 0.3294], ["N", 0.5, 0.3333, 0.3294], ["N", 0.6667, 0.6667, 0.3294], ["N", 0.8333, 1.0, 0.3294], ["N", 0.6667, 0.1667, 0.3294], ["N", 0.8333, 0.5, 0.3294], ["N", 0.0, 0.8333, 0.3294], ["N", 1.0, 0.3333, 0.3294], ["H", 0.3333, 1.0, 0.3097], ["H", 0.1667, 0.1667, 0.3097], ["H", 0.3333, 0.5, 0.3097], ["H", 0.5, 0.8333, 0.3097], ["H", 0.6667, 0.6667, 0.3097], ["H", 0.6667, 0.1667, 0.3097], ["H", 0.8333, 0.5, 0.3097], ["H", 0.0, 0.8333, 0.3097], ["H", 1.0, 0.3333, 0.3097], ["Ga", 0.9989, 0.4996, 0.9997], ["Ga", 0.1654, 0.832, 0.0002], ["Ga", 0.0044, 0.0005, 0.0011], ["Ga", 0.1656, 0.3332, 0.0009], ["Ga", 0.3346, 0.6661, 0.0023], ["Ga", 0.3335, 0.1663, 0.0018], ["Ga", 0.4973, 0.4993, 0.999], ["Ga", 0.6716, 0.8352, 0.9985], ["Ga", 0.498, 0.9973, 0.9996], ["Ga", 0.6645, 0.3362, 0.9991], ["Ga", 0.8345, 0.6668, 0.9998], ["Ga", 0.8331, 0.165, 0.9997], ["N", 0.1667, 0.6648, 0.0128], ["N", 0.3325, 0.9978, 0.0127], ["N", 0.1675, 0.1685, 0.0131], ["N", 0.3337, 0.5, 0.013], ["N", 0.5045, 0.8333, 0.0121], ["N", 0.4997, 0.3358, 0.0129], ["N", 0.6663, 0.6661, 0.0111], ["N", 0.8351, 0.0, 0.0126], ["N", 0.6654, 0.1667, 0.0108], ["N", 0.8326, 0.4993, 0.0123], ["N", 0.0008, 0.8329, 0.0129], ["N", 0.9974, 0.3328, 0.0121], ["Ga", 0.1661, 0.6662, 0.0504], ["Ga", 0.3332, 0.9994, 0.0504], ["Ga", 0.1668, 0.1671, 0.0506], ["Ga", 0.3339, 0.4998, 0.0506], ["Ga", 0.5016, 0.8338, 0.0501], ["Ga", 0.5005, 0.3344, 0.0503], ["Ga", 0.6665, 0.6667, 0.0495], ["Ga", 0.8333, 0.9998, 0.0502], ["Ga", 0.6665, 0.1671, 0.0495], ["Ga", 0.8331, 0.4998, 0.05], ["Ga", 0.0002, 0.8332, 0.0504], ["Ga", 0.9994, 0.3335, 0.0501], ["N", 0.0, 0.5, 0.0626], ["N", 0.1667, 0.8333, 0.0626], ["N", 0.0, 0.0, 0.0626], ["N", 0.1667, 0.3333, 0.0626], ["N", 0.3333, 0.6667, 0.0626], ["N", 0.3333, 0.1667, 0.0626], ["N", 0.5, 0.5, 0.0626], ["N", 0.6667, 0.8333, 0.0626], ["N", 0.5, 0.0, 0.0626], ["N", 0.6667, 0.3333, 0.0626], ["N", 0.8333, 0.6667, 0.0626], ["N", 0.8333, 0.1667, 0.0626], ["Ga", 0.0, 0.5, 0.1005], ["Ga", 0.1667, 0.8333, 0.1005], ["Ga", 0.0, 0.0, 0.1005], ["Ga", 0.1667, 0.3333, 0.1005], ["Ga", 0.3333, 0.6667, 0.1005], ["Ga", 0.3333, 0.1667, 0.1005], ["Ga", 0.5, 0.5, 0.1005], ["Ga", 0.6667, 0.8333, 0.1005], ["Ga", 0.5, 0.0, 0.1005], ["Ga", 0.6667, 0.3333, 0.1005], ["Ga", 0.8333, 0.6667, 0.1005], ["Ga", 0.8333, 0.1667, 0.1005], ["N", 0.1667, 0.6667, 0.1129], ["N", 0.3333, 1.0, 0.1129], ["N", 0.1667, 0.1667, 0.1129], ["N", 0.3333, 0.5, 0.1129], ["N", 0.5, 0.8333, 0.1129], ["N", 0.5, 0.3333, 0.1129], ["N", 0.6667, 0.6667, 0.1129], ["N", 0.8333, 1.0, 0.1129], ["N", 0.6667, 0.1667, 0.1129], ["N", 0.8333, 0.5, 0.1129], ["N", 0.0, 0.8333, 0.1129], ["N", 1.0, 0.3333, 0.1129], ["Ga", 0.1667, 0.6667, 0.1507], ["Ga", 0.3333, 1.0, 0.1507], ["Ga", 0.1667, 0.1667, 0.1507], ["Ga", 0.3333, 0.5, 0.1507], ["Ga", 0.5, 0.8333, 0.1507], ["Ga", 0.5, 0.3333, 0.1507], ["Ga", 0.6667, 0.6667, 0.1507], ["Ga", 0.8333, 1.0, 0.1507], ["Ga", 0.6667, 0.1667, 0.1507], ["Ga", 0.8333, 0.5, 0.1507], ["Ga", 0.0, 0.8333, 0.1507], ["Ga", 1.0, 0.3333, 0.1507], ["N", 0.0, 0.5, 0.1631], ["N", 0.1667, 0.8333, 0.1631], ["N", 0.0, 0.0, 0.1631], ["N", 0.1667, 0.3333, 0.1631], ["N", 0.3333, 0.6667, 0.1631], ["N", 0.3333, 0.1667, 0.1631], ["N", 0.5, 0.5, 0.1631], ["N", 0.6667, 0.8333, 0.1631], ["N", 0.5, 0.0, 0.1631], ["N", 0.6667, 0.3333, 0.1631], ["N", 0.8333, 0.6667, 0.1631], ["N", 0.8333, 0.1667, 0.1631], ["Ga", 0.0, 0.5, 0.201], ["Ga", 0.1667, 0.8333, 0.201], ["Ga", 0.0, 0.0, 0.201], ["Ga", 0.1667, 0.3333, 0.201], ["Ga", 0.3333, 0.6667, 0.201], ["Ga", 0.3333, 0.1667, 0.201], ["Ga", 0.5, 0.5, 0.201], ["Ga", 0.6667, 0.8333, 0.201], ["Ga", 0.5, 0.0, 0.201], ["Ga", 0.6667, 0.3333, 0.201], ["Ga", 0.8333, 0.6667, 0.201], ["Ga", 0.8333, 0.1667, 0.201], ["N", 0.1667, 0.6667, 0.2133], ["N", 0.3333, 1.0, 0.2133], ["N", 0.1667, 0.1667, 0.2133], ["N", 0.3333, 0.5, 0.2133], ["N", 0.5, 0.8333, 0.2133], ["N", 0.5, 0.3333, 0.2133], ["N", 0.6667, 0.6667, 0.2133], ["N", 0.8333, 1.0, 0.2133], ["N", 0.6667, 0.1667, 0.2133], ["N", 0.8333, 0.5, 0.2133], ["N", 0.0, 0.8333, 0.2133], ["N", 1.0, 0.3333, 0.2133], ["H", 0.3333, 1.0, 0.2331], ["H", 0.1667, 0.1667, 0.2331], ["H", 0.3333, 0.5, 0.2331], ["H", 0.5, 0.8333, 0.2331], ["H", 0.6667, 0.6667, 0.2331], ["H", 0.6667, 0.1667, 0.2331], ["H", 0.8333, 0.5, 0.2331], ["H", 0.0, 0.8333, 0.2331], ["H", 1.0, 0.3333, 0.2331], ["Ge", 0.6468, 0.851, 0.7531], ["O", 0.6663, 0.6603, 0.8685], ["O", 0.4602, 0.2854, 0.9192], ["N", 0.6884, 0.8338, 0.5812], ["Ba", 0.6089, 0.0076, 0.9164], ["Ba", 0.1517, 0.6142, 0.6463], ["O", 0.4164, 0.4513, 0.785], ["O", 0.4722, 0.9593, 0.9645], ["Ge", 0.4067, 0.5177, 0.6717], ["N", 0.3231, 0.6646, 0.5814], ["N", 0.4336, 0.7482, 0.8524], ["O", 0.5587, 0.9812, 0.8143], ["O", 0.7698, 0.1353, 0.6862], ["O", 0.2983, 0.8475, 0.6233], ["Ba", 0.1997, 0.7349, 0.877], ["O", 0.5489, 0.1503, 0.7153], ["O", 0.8391, 0.9806, 0.6278], ["O", 0.102, 0.8239, 0.7933], ["N", 0.3408, 0.2223, 0.5786], ["Ba", 0.7103, 0.4836, 0.8459], ["O", 0.1687, 0.3616, 0.9657], ["O", 0.8576, 0.6769, 0.9643], ["O", 0.8896, 0.7624, 0.6702], ["O", 0.7972, 0.0178, 0.755], ["Ge", 0.544, 0.9429, 0.8474], ["O", 0.2403, 0.2557, 0.743], ["N", 0.2473, 0.9543, 0.8443], ["Ba", 0.0288, 0.8492, 0.6161], ["N", 0.6728, 0.3687, 0.5832], ["Ba", 0.644, 0.1599, 0.7607], ["Ge", 0.6039, 0.5706, 0.7792], ["O", 0.3389, 0.6636, 0.9647], ["O", 0.9069, 0.564, 0.6227], ["N", 0.5341, 0.0603, 0.8707], ["Ge", 0.8423, 0.5065, 0.5913], ["O", 0.8623, 0.3912, 0.7386], ["Ge", 0.6608, 0.2084, 0.6883], ["Ba", 0.9174, 0.8989, 0.8733], ["O", 0.1825, 0.8519, 0.6872], ["O", 0.9753, 0.7125, 0.8455], ["O", 0.1504, 0.3278, 0.5795], ["O", 0.3982, 0.5538, 0.7358], ["O", 0.703, 0.9357, 0.859], ["Ge", 0.9935, 0.3251, 0.5923], ["Ba", 0.036, 0.9872, 0.7597], ["Ba", 0.6894, 0.8567, 0.6676], ["O", 0.9774, 0.659, 0.9171], ["N", 0.2165, 0.9986, 0.8725], ["Ba", 0.997, 0.2594, 0.7259], ["O", 0.3341, 0.8491, 0.9192], ["O", 0.6334, 0.5252, 0.7469], ["O", 0.4987, 0.8707, 0.7539], ["N", 0.6476, 0.7506, 0.7812], ["O", 0.7749, 0.4019, 0.6897], ["O", 0.8905, 0.0353, 0.9192], ["Ba", 0.9982, 0.3442, 0.9291], ["Ge", 0.4811, 0.3214, 0.9515], ["Ge", 0.5624, 0.5894, 0.724], ["Ge", 0.0798, 0.858, 0.8254], ["Ge", 0.9154, 0.4964, 0.7109], ["N", 0.843, 0.163, 0.5822], ["Ge", 0.1737, 0.1682, 0.5916], ["O", 0.4635, 0.2679, 0.8489], ["O", 0.981, 0.4697, 0.5775], ["Ge", 0.4039, 0.1024, 0.8616], ["O", 0.6565, 0.7746, 0.7223], ["O", 0.5583, 0.2118, 0.6626], ["Ge", 0.0135, 0.8169, 0.695], ["O", 0.3966, 0.6677, 0.678], ["N", 0.4715, 0.4831, 0.9613], ["Ba", 0.3266, 0.1505, 0.6949], ["Ba", 0.2977, 0.7307, 0.7162], ["O", 0.5459, 0.5227, 0.6931], ["Ge", 0.9971, 0.6637, 0.9504], ["Ba", 0.48, 0.1507, 0.6119], ["Ba", 0.2185, 0.0392, 0.9248], ["O", 0.8722, 0.6668, 0.5777], ["O", 0.0665, 0.1957, 0.7888], ["Ba", 0.9316, 0.5533, 0.7768], ["O", 0.0074, 0.9707, 0.8269], ["N", 0.1638, 0.4675, 0.7672], ["Ba", 0.8174, 0.0302, 0.808], ["O", 0.6422, 0.3495, 0.964], ["O", 0.3412, 0.1719, 0.9664], ["Ge", 0.8309, 0.9925, 0.5933], ["O", 0.99, 0.5092, 0.9635], ["O", 0.7085, 0.8537, 0.9624], ["N", 0.0066, 0.019, 0.5804], ["O", 0.2662, 0.3541, 0.6772], ["Ge", 0.0646, 0.3584, 0.7975], ["O", 0.0355, 0.3693, 0.6243], ["O", 0.5794, 0.7748, 0.905], ["Ge", 0.3211, 0.819, 0.5906], ["Ba", 0.7034, 0.5001, 0.6527], ["Ge", 0.321, 0.8135, 0.9517], ["Ba", 0.3848, 0.7149, 0.7973], ["Ge", 0.2887, 0.4145, 0.7584], ["O", 0.8785, 0.3007, 0.7919], ["Ba", 0.254, 0.2185, 0.8201], ["O", 0.0126, 0.011, 0.9653], ["O", 0.5056, 0.5596, 0.6431], ["O", 0.4707, 0.9789, 0.5787], ["Ge", 0.573, 0.7506, 0.8714], ["Ge", 0.3198, 0.4966, 0.95], ["O", 0.0655, 0.5027, 0.6985], ["Ba", 0.4905, 0.579, 0.5945], ["O", 0.6941, 0.5149, 0.7986], ["O", 0.1748, 0.1464, 0.6253], ["N", 0.1633, 0.8102, 0.9633], ["O", 0.2573, 0.4898, 0.9196], ["Ba", 0.6794, 0.6371, 0.9255], ["O", 0.9519, 0.6696, 0.7191], ["O", 0.8428, 0.1486, 0.9636], ["Ba", 0.023, 0.193, 0.6547], ["O", 0.0385, 0.9698, 0.7108], ["O", 0.1789, 0.8368, 0.5776], ["Ge", 0.8643, 0.0061, 0.9523]]}, "definitions": "The barrier for holes is the channel's valence edge less the insulator's, and that for electrons is the insulator's conduction edge less the channel's. By our own rule, the glass's valence edge passes over one filled level for every 20 anions, which in oxides usually puts it 0.2 to 0.7 eV under the highest, and with nitrogen can put it further. Its conduction edge passes over up to as many empty levels that are spread over fewer than ten atoms.", "run_times": ["r²SCAN and HSE06 on the channel's crystal (4 atoms): 11 s on 16 vCPUs (Intel Xeon).", "melt, quench and vibrations of the glass with PET-MAD, 6 runs (104 atoms): 1,590 to 1,900 s each on 4 vCPUs (AMD EPYC).", "r²SCAN relaxation of the glass in the DFT code, 5 runs (104 atoms): 403 to 1,474 s each on 16 vCPUs (AMD EPYC, Intel Xeon).", "levels of the glass in the DFT code, once with HSE06 and twice with dielectric-dependent PBE0, 5 runs (104 atoms): 392 to 840 s each on 16 vCPUs (AMD EPYC, Intel Xeon).", "r²SCAN relaxation of the glass in the DFT code, with no result: 1,217 s on 16 vCPUs (Intel Xeon).", "melt and quench of the insulator on the channel with PET-MAD, 10 runs (285 atoms): 791 to 2,849 s each on 16 vCPUs (AMD EPYC, Intel Xeon).", "r²SCAN relaxation of the stack in the DFT code, 10 runs (375 atoms): 544 to 3,599 s each on 16 vCPUs (AMD EPYC, Intel Xeon)."]}